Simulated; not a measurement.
{"formula": "Y2CrPt3Si4", "space_group": "P-4m2", "property": "magnetocrystalline anisotropy and orbital moments", "method": {"name": "r²SCAN with spin–orbit coupling, in the projected form, by second variation, summed by tetrahedra", "program": "dft", "known_error": "On 20 ferromagnetic metals in our tests, given their measured structures and orders, it had the measured easy direction for 16 and the anisotropy constant within a factor of two for 10, but another order can reverse its sign. r²SCAN has no unique form for spins that can tilt. On 60 random magnets with small cells, in the DFT code but with smearing, older PAW data and coarser k-meshes, the spin–orbit part in its multicollinear form, which we trust less, differed from the projected form's by a median of 21%, and had the other sign for 6. In the projected form, second variation came within 10% of self-consistent runs for 56 of the 58 of those that had both."}, "notes": ["With so heavy an element, second variation can be a third off a self-consistent result.", "The anisotropy is for 0 K, and includes the dipolar energy. We haven't tested the orbital moments against measurements.", "An element's sites are numbered as they come in the structure.", "The remaining notes are on the crystal's structure and ground state.", "r²SCAN can give a metal moments that are too large, or that the real one lacks, and can choose the wrong order."], "structure": {"cell": {"a": 4.081, "c": 10.244}, "sites": [["Y", "2g", 0, 0.5, 0.2501], ["Cr", "1a", 0, 0, 0], ["Pt", "1b", 0.5, 0.5, 0], ["Pt", "2g", 0, 0.5, 0.6262], ["Si", "1c", 0.5, 0.5, 0.5], ["Si", "1d", 0, 0, 0.5], ["Si", "2g", 0, 0.5, 0.862]], "relaxed_in": "r²SCAN", "starting_structure": "a calculated one from the Alexandria database"}, "values": {"anisotropy_constant_MJ_per_m3": 2.22, "anisotropy_energy_meV_per_magnetic_atom": 2.4, "easy_axis": "c", "direction_is_clear_of_the_k_point_error": true, "orbital_moments_μB": {"spins along c": {"Y": -0.011, "Cr": 0.025, "Pt1": 0.023, "Pt2": 0.001}, "spins along a": {"Y": -0.001, "Cr": 0.03, "Pt1": -0.005, "Pt2": 0.002}}}, "ground_state": {"method": "r²SCAN", "program": "dft", "energy_above_hull_meV_per_atom": 0, "magnetic_order": "antiferromagnetic"}, "notes_on_the_results": {"notes": ["In the calculated order, spins are parallel out to 9.13 Å, and opposed in all of the Cr–Cr pairs at 10.24 Å and in all at 11.03 Å. The real crystal's pattern can be another.", "Spin–orbit coupling is added to the collinear state by second variation. In r²SCAN the spin moments within atomic spheres are Cr ±2.72, Si3 ±0.07 μB.", "The easy axis is c. Spins at right angles to it, along a, cost 2.36 meV per magnetic atom more, so K = 2.22 MJ/m³, to within about 0.17 from the k-points and how they are summed.", "In meV per magnetic atom, the energy along a less that along c is made of +2.50 from spin–orbit coupling in second variation with smearing, −0.10 from removing the smearing and −0.04 from the dipolar fields between the atoms (without a sample's shape). Half the change in each element's spin–orbit energy is Y +0.12, Cr +0.49, Pt +1.58, Si +0.00. That splits what two elements cause together equally between them, and would add up to the first part if second order were exact.", "Orbital moments are means over a site's atoms, projected on orthogonalised (Löwdin) atomic orbitals, in second variation, and positive where parallel to the atom's spin.", "The dipolar part is summed over the spin density of the run without spin–orbit coupling. It leaves out each atom's field on itself, taking an atom to be all the points that lie nearest to it.", "In its projected form, r²SCAN sees the spin density only along the direction that is being tested, so a tilt of the spins away from that direction has no exchange field.", "The finest k-mesh has 4,374 points. The directions' energies are summed on it by tetrahedra, which have no smearing but converge more slowly with the k-mesh. The density, the spin and orbital moments and the elements' shares have a Gaussian smearing of 0.1 eV. The PAW data and the cutoff, of 627 eV, are the defaults of the DFT code."]}, "run_times": {"this_property": ["r²SCAN single point (20 atoms, 162 k-points, spin-polarised): 32 s on 8 vCPUs (Intel Xeon).", "NumPy and SciPy, dipolar sum over the spin density: 9 s on 8 vCPUs (Intel Xeon).", "r²SCAN single point with force-theorem magnetic anisotropy, continued from the converged state, 3 runs (20 atoms, 162 k-points, spin-polarised): from 2.6 min to 25 min (4,374-point k-mesh for the non-self-consistent bands) on 8 vCPUs (Intel Xeon), summing to 35 min.", "Together these used 4.8 vCPU-hours."]}}